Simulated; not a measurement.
{"formula": "CdGeAs2", "space_group": "I-42d", "property": "sound speeds, the Debye temperature, and rough estimates of the thermal conductivity", "method": {"name": "Christoffel's equation for sound, starting from the crystal as relaxed in PBEsol", "program": "dft", "run_in": "PBEsol", "by_quantity": ["Debye temperature, longitudinal speed of sound, transverse speed of sound: PBEsol, from the elastic constants"], "in_general": "The elastic constants, from strained cells in the ground state's own method, give the speeds and the Debye temperature. Cahill's model gives the conductivity of a glass, and Slack's formula a rough one for the crystal, with no scattering calculated and the anharmonicity guessed from Poisson's ratio. In our test on 51 measured crystals, with r²SCAN's elastic constants, Slack's was typically off by a factor of 2.6, either way. The ground state's own program gives the stresses. Our own scripts fit the elastic constants to them, and apply the published formulas."}, "values": {"longitudinal_sound_speed_of_a_polycrystal_in_km/s": 4.22, "shear_sound_speed_of_a_polycrystal_in_km/s": 2.28, "Debye_mean_of_the_sound_speeds_in_km/s": 2.52, "highest_sound_speed_in_any_direction_in_km/s": 4.49, "lowest_sound_speed_in_any_direction_in_km/s": 1.79, "acoustic_impedance_of_a_polycrystal_in_MRayl": 23.5, "Debye_temperature_from_the_elastic_constants_in_K": 257, "least_lattice_thermal_conductivity_at_300_K_by_Cahill's_model_in_W/(m_K)": 0.54, "lattice_thermal_conductivity_at_300_K_by_Slack's_formula_in_W/(m_K)": 3.6}, "structure": {"cell": {"a": 5.945, "c": 11.302}, "sites": [["Cd", "4a", 0, 0, 0], ["Ge", "4b", 0, 0, 0.5], ["As", "8d", 0.2753, 0.25, 0.125]], "relaxed_in": "PBEsol", "starting_structure": "a calculated one from the Materials Project"}, "notes_on_the_results": {"notes": ["Sound, from the elastic constants by the DFT code's PBEsol: in a polycrystal 4.22 km/s lengthwise and 2.28 in shear, from a bulk modulus of 60.6 GPa, a shear modulus of 28.9 GPa and a density of 5.57 g/cm³. Its acoustic impedance is 23.5 MRayl.", "The three waves' speeds in km/s are 3.99, 2.65 and 2.61 along a; 3.78, 2.65 and 2.65 along c. Over all directions they range from 1.79 to 4.49.", "Debye temperature: 257 K, from a mean speed of 2.52 km/s, which is over the single crystal's directions and weights the slowest waves most.", "Cahill's model gives 0.54 W/(m K) at 300 K for the conductivity that its lattice would have as a glass, which is roughly the least that it could have.", "Slack's formula gives 3.6 W/(m K) at 300 K, for 8 atoms in the primitive cell and a Grüneisen parameter of 1.74, which is only guessed from Poisson's ratio, 0.29. No scattering of phonons was calculated."]}, "run_times": {"this_calculation": ["PBEsol relaxation in a fixed cell for the elastic constants, 4 runs (8 atoms, 12×12×12 k-mesh, 4 steps): 43 to 91 s each on 16 vCPUs (AMD EPYC), summing to 4.5 min."]}}